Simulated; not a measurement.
{"formula": "CuInTiS3", "space_group": "P2_1/m", "property": "electronic permittivity and Born charges", "method": {"name": "HSE06 perturbation theory, with the ions held, on the structure from r²SCAN", "program": "dft", "known_error": "In our tests of HSE06 on 19 crystals without moments, the electronic permittivity was typically 2% from the measured one, and at worst 35% too low."}, "notes": ["The structure's stability wasn't tested in HSE06.", "The remaining notes are on the crystal's structure and ground state.", "r²SCAN puts Cu's and Ag's filled d levels too high, so such a compound's gap is typically 0.6 to 1.1 eV too narrow, and can close."], "caution": "Some of these results are doubtful; see the notes after them.", "structure": {"cell": {"a": 8.117, "b": 3.584, "c": 8.961, "beta": 111.57}, "sites": [["Cu", "2e", 0.0785, 0.25, 0.1064], ["In", "2e", 0.2408, 0.25, 0.7472], ["Ti", "2e", 0.6917, 0.25, 0.6632], ["S", "2e", 0.1154, 0.25, 0.3687], ["S", "2e", 0.5312, 0.25, 0.3618], ["S", "2e", 0.7705, 0.25, 0.9441]], "relaxed_in": "r²SCAN", "starting_structure": "a calculated one from the Alexandria database"}, "values": {"electronic_permittivity": null, "refractive_index": null, "principal_refractive_indices": null, "birefringence": null, "reflectance_below_the_gap": null, "electronic_polarisability_Å3_per_formula_unit": null, "electronic_permittivity_tensor": null, "born_charges_e": null}, "ground_state": {"method": "r²SCAN", "program": "dft", "energy_above_hull_meV_per_atom": 89, "magnetic_order": "none"}, "notes_on_the_results": {"notes": ["The numbers that follow are only as calculated, and are too unsure to count as results. The response to a field didn't converge with the k-points of our usual mesh, and no finer one was run.", "Electronic permittivity ε∞, with the ions held: 11.40 along b, and from 10.29 to 11.08 in the plane of a and c, with a mean of 10.92. Well below the gap and above the vibrations, the mean gives a refractive index of 3.305, and the birefringence is 0.169.", "Born charges in e, as means over directions: Cu +0.23 (principal values +0.04, +0.18 and +0.48), In +2.65 (principal values +1.81, +2.30 and +3.84), Ti +5.29 (principal values +2.84, +6.05 and +6.99), S1 −2.75 (principal values −3.82, −2.87 and −1.58), S2 −3.27 (principal values −4.23, −3.36 and −2.22), S3 −2.15 (principal values −4.10, −1.27 and −1.07).", "Where the gap without exact exchange is narrow or closed, as it is here, HSE06's electronic permittivity can be far off."]}, "run_times": {"this_property": ["HSE06 single point (12 atoms, 36 k-points): 19 s on 16 vCPUs (AMD EPYC).", "HSE06 DFPT permittivity and Born charges with their ground state (12 atoms, 36 k-points): 24 min on 32 vCPUs (Intel Xeon).", "Together these used 13 vCPU-hours."]}}